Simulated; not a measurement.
{"formula": "KV6O11", "space_group": "P2_1", "property": "Bader charges", "method": {"name": "r²SCAN+U (U = 1 eV on V), with Bader's analysis of the density", "program": "our DFT code", "known_error": "In our tests on over 100 crystals, our DFT code's and VASP's mean charges of an element differed by 0.01 e in the median, and by about 0.3 e at most, in perchlorates, where our DFT code's match a calculation with all the electrons."}, "notes": ["Sites are numbered by element in the order of the structure's list, and are given only where an element's atoms differ by 0.05 e or more.", "A Bader charge is not an oxidation state: in a salt it's usually smaller, and in an alloy it also counts how the atoms share the space.", "Our own script averages the atoms' charges, and gives any maximum of the density on a bond between two like atoms of a non-metal or metalloid to those atoms.", "The remaining notes are on the crystal's structure and ground state.", "In our tests on oxides, the gap in r²SCAN with a U missed measured ones by 0.5 eV on average, and was about as often too wide as too narrow.", "r²SCAN+U can choose the wrong magnetic order, or give one to a crystal that really has none.", "With a U, an order of the d orbitals can distort a crystal far more than it really does."], "structure": {"cell": {"a": 5.724, "b": 13.165, "c": 5.804, "beta": 119.03}, "sites": [["K", "2a", 0.1682, 0, 0.3344], ["V", "2a", 0.0032, 0.2503, 0.4933], ["V", "2a", 0.0072, 0.7521, 0.0138], ["V", "2a", 0.167, 0.5018, 0.3343], ["V", "2a", 0.486, 0.2505, 0.4914], ["V", "2a", 0.4979, 0.6056, 0.9962], ["V", "2a", 0.4981, 0.8977, 0.9989], ["O", "2a", 0.1509, 0.673, 0.8322], ["O", "2a", 0.1619, 0.3259, 0.8343], ["O", "2a", 0.1624, 0.3399, 0.3161], ["O", "2a", 0.1697, 0.6632, 0.3304], ["O", "2a", 0.1997, 0.0003, 0.8559], ["O", "2a", 0.3225, 0.1733, 0.169], ["O", "2a", 0.325, 0.8262, 0.6435], ["O", "2a", 0.3323, 0.8258, 0.1691], ["O", "2a", 0.3338, 0.172, 0.6564], ["O", "2a", 0.3377, 0.4991, 0.6749], ["O", "2a", 0.3439, 0.5001, 0.1431]], "relaxed_in": "r²SCAN+U (U = 1 eV on V)", "starting_structure": "a calculated one from the Materials Project"}, "values": {"mean_charges_e": {"K": 0.85, "V": 2.08, "O": -1.21}, "charges_of_unlike_sites_e": {"V1": 2.01, "V2": 2.18, "V3": 2.15, "V4": 2.11, "V5": 2.01, "V6": 2.02, "O1": -1.22, "O2": -1.2, "O3": -1.25, "O4": -1.25, "O5": -1.22, "O6": -1.21, "O7": -1.21, "O8": -1.2, "O9": -1.2, "O10": -1.15, "O11": -1.21}, "mean_basin_volumes_Å3": {"K": 15.9, "V": 7.5, "O": 11.8}}, "ground_state": {"method": "r²SCAN+U", "program": "our DFT code", "energy_above_hull_meV_per_atom": 10, "magnetic_order": "ferromagnetic"}, "notes_on_the_results": {"notes": ["The remaining notes are on the crystal's structure and ground state.", "The crystal's structure is within 0.1 Å of space group Cmc2_1.", "The crystal's relaxation began in space group P6_3/mmc with 36 atoms in the primitive cell, and didn't keep that symmetry."]}, "run_times": {"this_property": ["Our DFT code, r²SCAN+U single point with Bader charges (36 atoms, 144 k-points, spin-polarised): 3.6 min on 16 vCPUs (AMD EPYC)."]}}